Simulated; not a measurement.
{"material": "amorphous Ti₀.₆Zr₀.₄O₂ on 4H-SiC", "family": "amorphous insulators on GaN and silicon carbide", "design": {"channel": "4H-SiC", "host": "Ti", "guest": "Zr", "share": 0.4, "nitrogen": 0}, "what": "one cell of amorphous Ti₀.₆Zr₀.₄O₂", "formula": "Ti21Zr14O70", "method": "Quenched from the melt with the learned potential PET-MAD, which also gave the vibrations, and relaxed with its cell in r²SCAN (our DFT code). The gap with vibrations is from one snapshot, so its difference from the gap at rest is noisy. A gap is at Γ. It passes over one filled level for every 20 anions, and up to as many empty ones that are spread over fewer than ten atoms. The optical permittivity is from r²SCAN in VASP.", "check_against_measurements": {"summary": "Barriers for holes were compared with 18 photoemission values from three groups, mostly of simple oxides on GaN. A change of insulator within one group's values was 0.63 eV off, against 1.03 eV for predicting no change, but among the metal oxides alone it was hardly better than predicting no change. Barriers for electrons failed the same check (1.6 eV off, no better than no change), and oxynitrides, the interface's own dipole and the other properties are unchecked.", "properties": {"barrier for holes": {"bar": "missed, with an error in a change of 0.63 eV, where 0.5 was allowed and predicting no change gives 1.03", "least_change_taken_as_resolved": "0.65 eV"}}, "failed": {"barrier for electrons": "an error in a change of 1.63 eV, against a bar of 0.50 and 1.60 for predicting no change"}}, "known_limit": "Against 12 measured cases on GaN and SiC, ten of this method's conduction edges were within about 0.8 eV, as often high as low. MgO's was about 3 eV too low, and that of an oxide of Al and Ti 1.5 eV too high. So a change in the barrier for electrons between insulators was no better than predicting none.", "caveats": ["By our own rule, a cell is partly crystallised if its cations' strongest Bragg peak is over half a perfect crystal's. Glassy ones have 0.15 to 0.4 of it, and some lie between.", "The hybrid's gaps of these glasses can miss those of real films by about 2 eV either way. Silica's is 9.9 eV against a measured 8.9 (Afanas'ev and Stesmans, 2000), and MgO's barriers on GaN are 2.3 eV for holes and 0.1 for electrons, against a measured 1.2 and 2.8 (Supardan and colleagues, 2019)."], "quench_ps": 14.1, "partly_crystallised": false, "density_g_cm3": 4.188, "optical_permittivity_zz": 4.67, "gap_ev": {"r2scan": 3.42, "hse06": 4.64, "dielectric_dependent_pbe0": 5.058, "dielectric_dependent_pbe0_with_vibrations": 4.829}, "cations": {"Ti": {"anions_around": 5.667, "median_bond_angstrom": 1.948}, "Zr": {"anions_around": 6.357, "median_bond_angstrom": 2.124}}, "largest_force_left_ev_angstrom": 0.022, "structure_from_learned_potential": {"lattice_angstrom": [[11.089, 0.0, 0.0], [0.0, 11.089, 0.0], [0.0, 0.0, 11.089]], "sites_fractional": [["O", 0.5888, 0.6828, 0.1843], ["Ti", 0.543, 0.2828, 0.4715], ["Ti", 0.068, 0.7598, 0.4289], ["O", 0.3955, 0.7144, 0.28], ["Ti", 0.7083, 0.3736, 0.7177], ["O", 0.3904, 0.4955, 0.2531], ["O", 0.5217, 0.1225, 0.1158], ["Ti", 0.5679, 0.4929, 0.9137], ["O", 0.5014, 0.0308, 0.6497], ["O", 0.8084, 0.5315, 0.2903], ["Ti", 0.807, 0.683, 0.4163], ["O", 0.2206, 0.436, 0.3833], ["O", 0.654, 0.3614, 0.8702], ["Ti", 0.9313, 0.8388, 0.1737], ["O", 0.9681, 0.6003, 0.4806], ["O", 0.3311, 0.2971, 0.1485], ["O", 0.2887, 0.9787, 0.5383], ["O", 0.9713, 0.6811, 0.7178], ["O", 0.7384, 0.8111, 0.3339], ["Ti", 0.9214, 0.5147, 0.6105], ["O", 0.8551, 0.2528, 0.3359], ["O", 0.9503, 0.7223, 0.2953], ["Ti", 0.6542, 0.7222, 0.0405], ["O", 0.0745, 0.1389, 0.0638], ["O", 0.9038, 0.8223, 0.5079], ["O", 0.7795, 0.2234, 0.6978], ["O", 0.1761, 0.1339, 0.4293], ["Zr", 0.328, 0.3604, 0.967], ["O", 0.2445, 0.3092, 0.5843], ["O", 0.242, 0.3486, 0.7992], ["O", 0.794, 0.4114, 0.5572], ["Zr", 0.5576, 0.7777, 0.3469], ["Zr", 0.1661, 0.6618, 0.6996], ["Zr", 0.8483, 0.2222, 0.5127], ["O", 0.0959, 0.9168, 0.3827], ["O", 0.6419, 0.6337, 0.4319], ["O", 0.1828, 0.6842, 0.8793], ["O", 0.4768, 0.9337, 0.4105], ["Zr", 0.4265, 0.872, 0.6107], ["O", 0.4362, 0.1948, 0.3788], ["Ti", 0.7777, 0.3631, 0.2495], ["O", 0.5053, 0.6578, 0.981], ["O", 0.802, 0.788, 0.8297], ["O", 0.8386, 0.4798, 0.7685], ["O", 0.6494, 0.8829, 0.0156], ["O", 0.0635, 0.7823, 0.1012], ["Zr", 0.5162, 0.2863, 0.1892], ["Ti", 0.1631, 0.6523, 0.044], ["O", 0.2757, 0.0242, 0.2492], ["O", 0.5891, 0.52, 0.7067], ["Zr", 0.1048, 0.0833, 0.2536], ["Ti", 0.1466, 0.2998, 0.4447], ["O", 0.6668, 0.1611, 0.5044], ["O", 0.4209, 0.9367, 0.9286], ["Zr", 0.0486, 0.0647, 0.865], ["Zr", 0.9367, 0.5723, 0.1661], ["O", 0.1146, 0.1343, 0.7], ["Ti", 0.019, 0.2895, 0.0315], ["O", 0.0143, 0.3247, 0.5445], ["O", 0.5001, 0.4185, 0.0476], ["Zr", 0.0981, 0.995, 0.5639], ["Zr", 0.3481, 0.5789, 0.417], ["O", 0.3004, 0.7543, 0.0643], ["O", 0.0173, 0.2613, 0.8653], ["O", 0.8922, 0.0235, 0.9398], ["Zr", 0.8754, 0.6246, 0.8712], ["Ti", 0.874, 0.8309, 0.666], ["O", 0.7777, 0.6648, 0.5996], ["O", 0.6198, 0.3466, 0.3412], ["Ti", 0.417, 0.6325, 0.1332], ["O", 0.6229, 0.0921, 0.8523], ["O", 0.3916, 0.1979, 0.9164], ["Ti", 0.1135, 0.3098, 0.7111], ["Ti", 0.2275, 0.4166, 0.2111], ["O", 0.4563, 0.7128, 0.5074], ["Ti", 0.4914, 0.0819, 0.9609], ["Ti", 0.6422, 0.103, 0.6698], ["Ti", 0.2945, 0.8393, 0.9062], ["O", 0.0019, 0.5776, 0.9868], ["O", 0.8311, 0.7247, 0.0854], ["O", 0.2921, 0.5325, 0.0613], ["O", 0.0727, 0.4833, 0.6934], ["Ti", 0.35, 0.045, 0.3915], ["O", 0.5459, 0.2875, 0.6509], ["O", 0.1519, 0.373, 0.0373], ["Zr", 0.3858, 0.4076, 0.6701], ["O", 0.9121, 0.3887, 0.1276], ["O", 0.4521, 0.4301, 0.4965], ["O", 0.4157, 0.4709, 0.8421], ["O", 0.1766, 0.9482, 0.9083], ["Ti", 0.6081, 0.65, 0.6065], ["O", 0.116, 0.2789, 0.2677], ["O", 0.5774, 0.7858, 0.6843], ["O", 0.2987, 0.5626, 0.6174], ["O", 0.9508, 0.0816, 0.5083], ["O", 0.1148, 0.5551, 0.1918], ["O", 0.1964, 0.6719, 0.4011], ["O", 0.7129, 0.5832, 0.9507], ["Zr", 0.7451, 0.9555, 0.8794], ["O", 0.9505, 0.993, 0.2076], ["O", 0.3152, 0.8015, 0.7385], ["O", 0.6877, 0.3048, 0.1318], ["O", 0.9904, 0.938, 0.7212], ["O", 0.1283, 0.7993, 0.5859], ["O", 0.7486, 0.9706, 0.6869]]}, "structure_after_r2scan": {"lattice_angstrom": [[11.454, 0.285, 0.046], [0.285, 10.667, 0.093], [0.046, 0.093, 11.048]], "sites_fractional": [["O", 0.5894, 0.6805, 0.175], ["Ti", 0.5413, 0.2812, 0.4694], ["Ti", 0.0585, 0.7648, 0.4175], ["O", 0.399, 0.7089, 0.2746], ["Ti", 0.7338, 0.3774, 0.7369], ["O", 0.3957, 0.4835, 0.2539], ["O", 0.5316, 0.124, 0.1208], ["Ti", 0.5654, 0.4956, 0.9015], ["O", 0.5029, 0.0195, 0.6464], ["O", 0.8121, 0.5414, 0.2911], ["Ti", 0.8069, 0.6977, 0.409], ["O", 0.2273, 0.4315, 0.382], ["O", 0.6566, 0.3552, 0.8802], ["Ti", 0.9271, 0.8693, 0.1316], ["O", 0.9722, 0.5984, 0.4768], ["O", 0.3369, 0.2894, 0.1463], ["O", 0.2883, 0.9771, 0.5369], ["O", 0.9667, 0.6788, 0.7223], ["O", 0.7245, 0.8222, 0.3308], ["Ti", 0.928, 0.5166, 0.6097], ["O", 0.8541, 0.257, 0.3388], ["O", 0.9434, 0.7403, 0.2845], ["Ti", 0.6478, 0.7243, 0.0294], ["O", 0.0669, 0.1341, 0.0692], ["O", 0.8974, 0.8292, 0.4998], ["O", 0.7776, 0.2148, 0.7036], ["O", 0.171, 0.139, 0.4332], ["Zr", 0.3319, 0.3574, 0.9647], ["O", 0.2344, 0.3046, 0.5864], ["O", 0.2409, 0.3409, 0.8044], ["O", 0.7971, 0.4165, 0.5683], ["Zr", 0.5553, 0.7714, 0.3416], ["Zr", 0.161, 0.6605, 0.7016], ["Zr", 0.8428, 0.2246, 0.5176], ["O", 0.0949, 0.926, 0.3853], ["O", 0.6518, 0.6329, 0.4315], ["O", 0.1868, 0.6795, 0.8794], ["O", 0.4711, 0.9309, 0.4073], ["Zr", 0.4242, 0.8626, 0.6083], ["O", 0.4381, 0.1977, 0.3778], ["Ti", 0.7758, 0.3715, 0.2483], ["O", 0.5022, 0.6666, 0.9712], ["O", 0.7929, 0.7864, 0.8236], ["O", 0.8585, 0.4675, 0.7819], ["O", 0.6476, 0.8952, 0.0012], ["O", 0.0635, 0.795, 0.092], ["Zr", 0.5197, 0.2981, 0.1899], ["Ti", 0.1614, 0.6525, 0.0442], ["O", 0.2731, 0.027, 0.2523], ["O", 0.6089, 0.5128, 0.7139], ["Zr", 0.1021, 0.0828, 0.2601], ["Ti", 0.1361, 0.3087, 0.4449], ["O", 0.6703, 0.1622, 0.5059], ["O", 0.4209, 0.933, 0.9323], ["Zr", 0.0449, 0.0544, 0.8767], ["Zr", 0.9384, 0.5844, 0.1691], ["O", 0.1195, 0.1249, 0.7121], ["Ti", 0.0236, 0.2967, 0.0344], ["O", 0.0079, 0.3316, 0.5512], ["O", 0.4953, 0.433, 0.0468], ["Zr", 0.103, 0.9974, 0.5717], ["Zr", 0.3443, 0.58, 0.4145], ["O", 0.299, 0.7514, 0.0636], ["O", 0.0146, 0.2586, 0.8703], ["O", 0.9021, 0.9777, 0.9763], ["Zr", 0.875, 0.6245, 0.8804], ["Ti", 0.87, 0.8344, 0.6606], ["O", 0.7832, 0.6696, 0.5984], ["O", 0.62, 0.3525, 0.3424], ["Ti", 0.4189, 0.6236, 0.1268], ["O", 0.624, 0.093, 0.85], ["O", 0.4091, 0.195, 0.9175], ["Ti", 0.1163, 0.306, 0.7168], ["Ti", 0.2306, 0.4105, 0.209], ["O", 0.4595, 0.7024, 0.5036], ["Ti", 0.5052, 0.0703, 0.9695], ["Ti", 0.626, 0.1065, 0.6692], ["Ti", 0.3038, 0.8345, 0.9057], ["O", 0.0088, 0.5797, 0.9879], ["O", 0.8297, 0.7229, 0.0706], ["O", 0.2905, 0.5283, 0.0655], ["O", 0.0779, 0.4838, 0.695], ["Ti", 0.3475, 0.0493, 0.3908], ["O", 0.5245, 0.2681, 0.6484], ["O", 0.1588, 0.366, 0.0357], ["Zr", 0.374, 0.3929, 0.6668], ["O", 0.9106, 0.3945, 0.1264], ["O", 0.4505, 0.4321, 0.5006], ["O", 0.4182, 0.464, 0.8308], ["O", 0.183, 0.9489, 0.9091], ["Ti", 0.6202, 0.6427, 0.6041], ["O", 0.1123, 0.2858, 0.267], ["O", 0.5738, 0.7758, 0.6837], ["O", 0.2895, 0.5611, 0.6126], ["O", 0.9561, 0.0858, 0.5192], ["O", 0.1141, 0.5565, 0.1914], ["O", 0.1933, 0.6807, 0.3953], ["O", 0.7076, 0.5831, 0.942], ["Zr", 0.7576, 0.9614, 0.8745], ["O", 0.9496, 0.9985, 0.2205], ["O", 0.3133, 0.7993, 0.736], ["O", 0.6872, 0.3164, 0.1324], ["O", 0.9747, 0.9435, 0.738], ["O", 0.1125, 0.8014, 0.5863], ["O", 0.7459, 0.9673, 0.682]]}, "run_times": ["r²SCAN and HSE06 on the channel's crystal in our DFT code (8 atoms): 8 s on 16 vCPUs (Intel Xeon).", "melt, quench and vibrations of the glass with PET-MAD, 6 runs (105 atoms): 2,243 to 2,755 s each on 4 vCPUs (AMD EPYC).", "r²SCAN relaxation of the glass in our DFT code, 6 runs (105 atoms): 144 to 437 s each on 16 vCPUs (AMD EPYC, Intel Xeon).", "levels of the glass in our DFT code, once with HSE06 and twice with dielectric-dependent PBE0, 6 runs (105 atoms): 324 to 544 s each on 16 vCPUs (AMD EPYC, Intel Xeon).", "melt and quench of the insulator on the channel with PET-MAD, 10 runs (276 atoms): 504 to 1,427 s each on 16 vCPUs (AMD EPYC, Intel Xeon).", "r²SCAN relaxation of the stack in our DFT code, 10 runs (372 atoms): 204 to 576 s each on 16 vCPUs (Intel Xeon)."]}